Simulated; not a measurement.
{"formula": "Zn2O(SO4)", "space_group": "C2/m", "property": "surface energy and band edges", "of": {"face": "(2 0 -1)", "terminations": ["2 O, with O at 0.22 Å beneath it as cut", "O, with 2 Zn at 1.06 Å beneath it as cut"]}, "method": {"name": "r²SCAN on a slab, with HSE06 for the band edges that are marked so", "program": "dft", "known_error": "In our tests on ten faces, ionisation energies were on average 0.4 eV off in HSE06 and 0.8 in r²SCAN, and up to 1.1 and 1.7 too low (MgO), and seven faces' affinities 0.3 and 0.4 eV off on average, and up to 0.9 and 1.2; the surface energy is untested."}, "notes": ["The band edges are the crystal's own, and leave out the face's states in the gap, which either side may hold.", "The cut parts a slightly buckled plane of atoms, and a face that ends in the whole plane can have very different values.", "The cut breaks 14.4 Zn–O (1.96 to 2.38 Å) bonds per nm², for the two new faces together.", "The slab's two sides differ, so its energy and stress are their means, and any pair of numbers is in the order of the terminations.", "The slab is bare and stoichiometric. A learned potential (PET-OMat) chose its cut and starting positions, from which r²SCAN relaxed it, with its middle held. A reconstruction may have been missed.", "The remaining notes are on the crystal's structure and ground state.", "The gap in r²SCAN is typically 20 to 30% too narrow, by our tests."], "caution": "Some of these results are doubtful; see the notes after them.", "structure": {"cell": {"a": 9.685, "b": 6.172, "c": 7.626, "beta": 119.27}, "sites": [["Zn", "4e", 0.25, 0.25, 0], ["Zn", "4i", 0.0718, 0, 0.2184], ["S", "4i", 0.3886, 0, 0.6877], ["O", "4i", 0.1539, 0, 0.0294], ["O", "4i", 0.2811, 0, 0.4711], ["O", "4i", 0.3023, 0, 0.8028], ["O", "8j", -0.006, 0.3058, 0.7433]], "relaxed_in": "r²SCAN", "starting_structure": "a calculated one from the Open Quantum Materials Database", "slab": {"atoms": 80, "thickness_A": 23.9, "surface_cell": {"a": 6.17, "b": 7.42, "gamma": 114.6}}}, "values": {"mean_surface_energy_J_per_m2": 0.62, "ionisation_energy_eV": [7.81, 8.03], "electron_affinity_eV": [3.85, 4.07], "ionisation_energy_hse06_eV": [8.77, 9.01], "electron_affinity_hse06_eV": [3.39, 3.63], "filled_surface_states_above_valence_top_eV": 1.12, "mean_tensile_surface_stress_averaged_over_directions_N_per_m": 0.7, "outer_atoms_move_out_from_slab_middle_A": [{"O": -0.14}, {"O": -0.05}]}, "ground_state": {"method": "r²SCAN", "program": "dft", "energy_above_hull_meV_per_atom": 14, "magnetic_order": "none"}, "notes_on_the_results": {"notes": ["Relaxed in a learned potential, the crystal itself gains a little by distorting, which may have lowered this surface energy by up to 0.03 J/m²."]}, "run_times": {"this_property": ["The learned potential PET-OMat, first guess at the structure, which DFT may not use (16 atoms): 24 s on 4 vCPUs (AMD EPYC).", "The learned potential PET-OMat, screening and relaxations of candidate slabs, 3 runs (at most 128 atoms): from 2.2 min (1 face) to 18 min (14 faces) on 16 vCPUs (AMD EPYC), summing to 24 min.", "r²SCAN relaxation in a fixed cell, 6 runs (9 k-points, cell with vacuum): from 15 s (32 atoms, 7 steps) to 58 s (80 atoms, 6 steps) on 16 vCPUs (AMD EPYC), summing to 2.9 min.", "r²SCAN single point, 6 runs (cell with vacuum): from 14 s (48 atoms, 16 k-points) to 36 s (80 atoms, 16 k-points) on 16 vCPUs (AMD EPYC), summing to 2.5 min.", "r²SCAN single point, 7 runs: from 11 s (16 atoms, 72 k-points) to 27 s (32 atoms, 16 k-points, cell with vacuum) on 4 vCPUs (AMD EPYC), summing to 2.1 min.", "r²SCAN single point with band energies, 3 runs (cell with vacuum): from 26 s (48 atoms, 16 k-points, bands at 24 k-points) to 56 s (80 atoms, 16 k-points, bands at 13 k-points) on 16 vCPUs (AMD EPYC), summing to 2.1 min.", "r²SCAN single point with band energies, 2 runs (16 atoms, bands at 1 k-point): 5 s (45 k-points) and 8 s (36 k-points) on 4 vCPUs (AMD EPYC).", "HSE06 single point with band energies (16 atoms, 36 k-points, bands at 2 k-points): 13 s on 16 vCPUs (AMD EPYC).", "HSE06 single point, 3 runs (cell with vacuum): from 34 s (32 atoms, 9 k-points) to 46 s (48 atoms, 4 k-points) on 16 vCPUs (AMD EPYC), summing to 1.9 min.", "Together these used 9.2 vCPU-hours.", "These runs were for 3 cuts of its faces together."]}}